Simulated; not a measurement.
{"step": "CH3C(CH)O* + O* → CH3C(C)O* + OH*", "face": "Co(0001)", "about": "Part of a network of reactions for the thermal atomic layer deposition of Co on itself. The slab was cut from the crystal at rev-vdW-DF2's lattice (a = 2.478, c = 4.003 Å), and is 6.0 Å thick, with its lowest 50% of atoms held. It's a magnet in rev-vdW-DF2, with up to 1.7 μB on an atom, and the learned potentials that proposed its structures take no spin. In rev-vdW-DF2's tests of this slab with Cl, CO and an adatom, a finer k-mesh than the energies' moved an energy of adsorption by up to 0.02 eV (1.2%), a wider cell (where the site was the same) by 0.01 eV (0.7%), and more held layers by 0.02 eV (0.9%), where the percentages are of those energies' mean size. r²SCAN+rVV10 makes the clean slab a stronger magnet than rev-vdW-DF2 does (1.80 μB an atom against 1.67), and can stand apart on it: counted from CH₄ and H₂, it puts a C atom 0.67 eV higher, against at most 0.13 on the pure metals without spin.", "method": "Plane-wave PAW DFT in our DFT code. rev-vdW-DF2 made the structures and vibrations, from starts that learned potentials proposed, and r²SCAN+rVV10, optB88-vdW and RPBE are single points on those structures. optB88-vdW is close kin to rev-vdW-DF2, so their agreement shows little, and RPBE has no dispersion, so it binds large fragments too weakly. A star marks what is adsorbed. Each fragment is alone in its cell on a clean face, where a film that grows is crowded and rough. Energies are electronic, with no zero-point energy unless they say so. The slab is Co64, with its lowest 32 atoms held, in a cell of 0.85 nm² by 22.5 Å, with a dipole correction. Its k-mesh is 2×2 shifted for structures and 3×3 shifted for energies, which are extrapolated from a Gaussian smearing of 0.2 eV. Each energy had a search for lower electronic states. rev-vdW-DF2's also tested for a magnet, and the other methods have spin only where it found one. Wavenumbers are with the slab held still, so by the reduced mass the stretch of a bond to one of its atoms is too low, by up to about half where that atom is much the lighter. Reactants and products are each at their lowest found, and apart, from runs that aren't among those timed here. Atoms count as bonded within 1.22 times the sum of their covalent radii plus 0.1 Å, and hollows of different stacking aren't told apart.", "search": "The learned potential PET-MAD began 18 scans and 40 guesses with the bonds half made, and refined the lowest, which it also tried at 24 other places. Another learned potential climbed from 32 copies of the lowest tops. DFT tried 4 of the lowest paths, and a lower one may exist. Moves between sites and conformers are taken to be faster than the step. One calculator jumped between all these structures, which is the likely cause of any warning on its trajectory's energy.", "known_errors": ["Against 15 barriers of small molecules on Ru, Rh, Ir and NiAl, derived from measurements (three are those of functionals that match molecular beams, one of them RPBE), the mean absolute error was 0.41 eV (46% of the mean size) in rev-vdW-DF2, 0.50 (55%) in r²SCAN+rVV10, 0.35 (39%) in optB88-vdW and 0.16 (18%) in RPBE. On average rev-vdW-DF2 put the 7 from the gas 0.56 eV (77%) too low, the 5 splittings on the surface 0.29 eV (31%) too low and the 3 recombinations 0.28 eV (22%) too high. In rev-vdW-DF2, 29 differences between them of over 0.2 eV (0.87 on average) were 58% off, and 86% had the right sign. So rev-vdW-DF2 missed our pass mark (0.2 eV and 25%, with differences under 50% off and 85% right in sign). RPBE met it. Trends between faces are barely tested. No measured case had a halogen, a precursor or a large ligand, or was on Mo or a silicide.", "A random 162 steps were searched again on PET-MAD alone, about three times as hard and from another seed. In rev-vdW-DF2 its top was over 0.1 eV lower (about 14% of a typical barrier) in 24, and that much higher in 11. Only 10 of the lower ones were converged saddles that lead to the products, and those were at most 0.5 eV lower.", "As a test of the program alone, VASP made r²SCAN+rVV10 single points on the same structures for 1099 steps of smaller fragments without spin. Its barriers differed from our DFT code's by a mean 0.004 eV (0.6% of their mean size), and by at most 0.03."], "outcome": "The top is a saddle that was converged on DFT's forces, with a negative curvature along its mode. DFT relaxations from its two sides gave the structures before and after it. Those could stop at 0.05 eV/Å, so either may be a shelf and no true minimum.", "top_above_the_reactants_eV": {"rev-vdW-DF2": 1.27, "r²SCAN+rVV10": 1.31, "optB88-vdW": 1.34, "RPBE": 1.32, "range": "0.07 eV, 5% of their mean size (0.07 eV without RPBE)"}, "reaction_energy_eV": {"rev-vdW-DF2": 0.44, "r²SCAN+rVV10": 0.76, "optB88-vdW": 0.44, "RPBE": 0.36, "range": "0.40 eV, 80% of their mean size (0.32 eV without RPBE)", "signs": "agree"}, "rates": {"about": "By transition-state theory, at kT/h over the highest in free energy of the top and the two sides, with no tunnelling, diffusion or count of equivalent paths. Where two fragments meet, a constant is per site, and is to be multiplied by both coverages. The adsorbate's atoms vibrate harmonically on a rigid slab, with imaginary modes and those under 50 cm⁻¹ raised to that, which understates the entropy of what is loosely bound.", "°C": [200, 300, 400], "forward": {"rev-vdW-DF2_zero_point_change_to_the_top_eV": -0.14, "rev-vdW-DF2_prefactor_over_the_top_at_300_°C_per_s": "8.7e+12", "log10_rate_constant_per_s": {"rev-vdW-DF2": [0.9, 3.1, 4.6], "r²SCAN+rVV10": [0.5, 2.7, 4.3], "optB88-vdW": [0.2, 2.4, 4.1], "RPBE": [0.4, 2.6, 4.2], "range": [0.7, 0.7, 0.5], "range_without_RPBE": [0.7, 0.7, 0.5]}}, "backward": {"rev-vdW-DF2_zero_point_change_to_the_top_eV": -0.14, "rev-vdW-DF2_prefactor_over_the_top_at_300_°C_per_s": "2.0e+12", "log10_rate_constant_per_s": {"rev-vdW-DF2": [4.9, 6.2, 7.1], "r²SCAN+rVV10": [7.9, 8.7, 9.2], "optB88-vdW": [4.2, 5.6, 6.6], "RPBE": [3.5, 5.1, 6.2], "range": [4.4, 3.6, 3.0], "range_without_RPBE": [3.7, 3.1, 2.6]}}}, "in_rev-vdW-DF2": {"apart": {"CH3C(CH)O*": "C to 3 Co; C to 1 Co; O to 2 Co", "O*": "O to 3 Co", "CH3C(C)O*": "C to 3 Co; C to 1 Co; O to 1 Co", "OH*": "O to 3 Co"}, "along_the_path": {"before": {"eV_against_the_top_on_the_structures_mesh": -1.17, "parting_C1–H2_Å": 1.1, "forming_H2–O9_Å": 2.38, "bonded": "C to 2 Co; C to 1 Co; O to 2 Co; O to 3 Co"}, "top": {"eV_against_the_top_on_the_structures_mesh": 0.0, "parting_C1–H2_Å": 1.49, "forming_H2–O9_Å": 1.23, "bonded": "C to 3 Co; C to 1 Co; O to 2 Co; O to 3 Co"}, "after": {"eV_against_the_top_on_the_structures_mesh": -0.63, "parting_C1–H2_Å": 3.19, "forming_H2–O9_Å": 0.97, "bonded": "C to 3 Co; C to 1 Co; O to 2 Co; O to 3 Co"}}, "at_the_top": {"bonds_to_the_slab_Å": {"C1–Co(s)": [1.89, 2.01, 2.04], "C3–Co(s)": [2.07], "O8–Co(s)": [2.01, 2.2], "O9–Co(s)": [1.9, 1.95, 2.08]}, "own_bonds_Å": {"C1–C3": 1.42, "C3–C4": 1.5, "C4–H5": 1.1, "C4–H6": 1.1, "C4–H7": 1.1, "C3–O8": 1.37, "H2–O9": 1.23}, "bader_charge_e": -1.64, "bader_charges_e": {"C1": -0.6, "H2": 0.43, "C3": 0.47, "C4": 0.04, "H5": 0.03, "H6": 0.03, "H7": 0.03, "O8": -1.04, "O9": -1.02}, "work_function_eV": {"clean": 5.21, "with_it": 4.77}, "d_band_centre_of_the_bonded_atoms_when_clean_eV": -1.39, "moment_of_the_cell_μB": {"clean": 106.89, "with_it": 106.22}, "largest_move_of_a_slab_atom_Å": 0.11, "wavenumbers_cm-1": "1552i 108 128 159 188 225 282 303 352 377 454 503 524 612 840 935 967 994 1123 1298 1349 1371 1412 1422 2934 2993 3039", "structure_Å": "C1 0.00 0.00 1.34; H2 -0.67 1.28 1.72; C3 1.01 -0.77 1.98; C4 1.85 -0.33 3.14; H5 1.84 0.76 3.22; H6 2.88 -0.69 3.03; H7 1.44 -0.76 4.06; O8 1.13 -2.09 1.63; O9 -1.30 2.27 1.37; Co(s) -1.21 -0.60 0.02; Co(s) 1.38 -0.50 -0.04; Co(s) 0.16 1.59 0.07; Co(s) 0.04 -2.72 0.07; Co(s) 2.58 -2.72 0.10; Co(s) -2.47 1.57 0.05; Co(s) -1.15 3.75 0.11"}}, "run_times": ["a search for a fragment's poses with the learned potential PET-MAD (72 atoms): 375 s on 16 vCPUs (AMD EPYC).", "a search for a step's saddles with the learned potential PET-MAD (73 atoms): 1,521 s on 16 vCPUs (AMD EPYC).", "rev-vdW-DF2 search for a saddle and its ends in our DFT code, with the learned potential PET-MAD choosing the steps, 2 runs (73 atoms): 1,702 to 2,800 s each on 16 vCPUs (Intel Xeon).", "rev-vdW-DF2 relaxation of a slab in our DFT code (64 atoms): 82 s on 16 vCPUs (Intel Xeon).", "rev-vdW-DF2 single point on a slab in our DFT code, with a search for lower electronic states, 3 runs (64 to 73 atoms): 138 to 294 s each on 16 vCPUs (AMD EPYC, Intel Xeon).", "r²SCAN+rVV10 single point on a slab in our DFT code, with a search for lower electronic states, 2 runs (64 to 73 atoms): 241 to 690 s each on 16 vCPUs (AMD EPYC, Intel Xeon).", "optB88-vdW single point on a slab in our DFT code, with a search for lower electronic states, 2 runs (64 to 73 atoms): 277 to 339 s each on 16 vCPUs (Intel Xeon).", "RPBE single point on a slab in our DFT code, with a search for lower electronic states, 2 runs (64 to 73 atoms): 124 to 140 s each on 16 vCPUs (AMD EPYC).", "searches for saddles and their ends with a learned potential, and not DFT (73 atoms): 14 s on one shared H100.", "rev-vdW-DF2 force constants of an adsorbate by finite differences in our DFT code, 2 runs (73 atoms): 817 to 1,970 s each on 16 vCPUs (Intel Xeon)."]}